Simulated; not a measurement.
{"formula": "SrTe3O8", "space_group": "P4_2/m", "property": "band gap", "method": {"name": "HSE06, without phonons or spin–orbit coupling, but for the values that name the coupling", "program": "dft", "known_error": "In our tests on 150 semiconductors to which it gave 1 to 4 eV, HSE06 missed the measured gap by 0.3 eV on average, and was up to about 1 eV too narrow in ionic ones."}, "notes": ["The change that spin–orbit coupling makes to the gap is from HSE06 made self-consistent with it."], "values": {"band_gap_eV": 3.72, "gap_type": "indirect", "valence_top_at": "Z", "conduction_bottom_at": "R", "least_direct_gap_eV": 3.76, "least_direct_gap_at": "R", "band_gap_with_spin_orbit_eV": 3.68, "least_direct_gap_with_spin_orbit_eV": 3.72}, "structure": {"cell": {"a": 6.87, "c": 6.776}, "sites": [["Sr", "2e", 0, 0, 0.25], ["Te", "2c", 0, 0.5, 0], ["Te", "4j", 0.436, 0.2169, 0], ["O", "4j", 0.119, 0.2453, 0], ["O", "4j", 0.3231, 0.9541, 0], ["O", "8k", 0.1852, 0.5901, 0.1947]], "relaxed_in": "r²SCAN", "starting_structure": "a measured one from the Crystallography Open Database"}, "ground_state": {"method": "r²SCAN", "program": "dft", "energy_above_hull_meV_per_atom": 0, "band_gap_eV": 2.98, "band_gap_with_spin_orbit_eV": 2.95, "magnetic_order": "none"}, "run_times": {"this_property": ["HSE06 single point with band energies, 2 runs (24 atoms): 27 s (3×3×3 k-mesh, bands at 2 k-points) and 28 s (36 k-points, bands at 1 k-point) on 16 vCPUs.", "HSE06+SOC single point with band energies (24 atoms, 3×3×3 k-mesh, bands at 2 k-points): 3.5 min on 16 vCPUs (AMD EPYC).", "Together these used 71 vCPU-minutes."]}}